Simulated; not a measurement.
{"formula": "Li4TmY3Te8", "space_group": "R-3m", "property": "relaxed structure and formation energy", "method": {"name": "r²SCAN+rVV10", "program": "our DFT code"}, "notes": ["A learned potential took the relaxation's first steps, and DFT finished it. No distortion of lower symmetry was looked for, except any that an order of spins or orbitals brings, so the crystal may be unstable against one.", "The values with spin–orbit coupling rest on a further run, with no atom moved. All the others leave it out. In our tests on six compounds, our DFT code and VASP differed by 0.01 eV per atom on average in the coupling's effect on the formation energy.", "The hull is built from a list of measured and predicted phases of these elements, in the same method. Most of those were relaxed by a learned potential and then loosely by DFT, which in a few left the potential's cell as it was.", "A label such as Li1 counts that element's sites, in the structure's order.", "The formation energy is relative to bcc Li, hcp Tm (taken without spin, though weak 5d moments would lower that metal by about 25 meV per atom in r²SCAN with 4f frozen), hcp Y (ferromagnetic in r²SCAN+rVV10, unlike the real metal; the moments lower that metal by about 40 meV per Y atom) and trigonal Te.", "Our list of phases has no other structure of this formula, so none was compared.", "Tm is calculated as trivalent, with its 4f electrons held in the core, so their moment and levels are left out. Its PAW file is pslibrary's, regenerated with an added f projector that was set by agreement with VASP.", "Holding 4f in the core leaves false steps in formation energy from one lanthanide to the next. The energy above the hull mostly cancels these steps. A frozen 4f shell overstates the lanthanides' contraction. In our r²SCAN tests against measured cells, insulators' volumes were typically 2% too large with Pr or Nd and 1 to 2% too small with Dy to Tm, against 0.5% too large with Y, La or Lu. Tm's empty 4f level may really lie below the conduction band, and narrow the gap.", "The gap in r²SCAN+rVV10 is typically 20 to 30% too narrow, by our tests.", "With spin–orbit coupling a gap in r²SCAN+rVV10 is usually too narrow, so it needn't be nearer the real one than the gap without.", "Its values with spin–orbit coupling are our DFT code's without it, plus the changes that VASP finds in r²SCAN, since our DFT code can't add it with our PAW files that hold 4f electrons in the core."], "caution": "Some of these results are doubtful; see the notes after them.", "structure": {"cell": {"a": 8.623, "c": 21.05}, "sites": [["Li", "3a", 0, 0, 0], ["Li", "9e", 0.5, 0, 0], ["Tm", "3b", 0, 0, 0.5], ["Y", "9d", 0.5, 0, 0.5], ["Te", "6c", 0, 0, 0.2519], ["Te", "18h", 0.1651, 0.8349, 0.5846]], "relaxed_in": "r²SCAN+rVV10", "before_relaxation": {"source": "a calculated one from the Alexandria database", "space_group": "R-3m", "cell": {"a": 8.668, "c": 21.18}, "sites": [["Li", "3a", 0, 0, 0], ["Li", "9e", 0.5, 0, 0], ["Tm", "3b", 0, 0, 0.5], ["Y", "9d", 0.5, 0, 0.5], ["Te", "6c", 0, 0, 0.252], ["Te", "18h", 0.1653, 0.8347, 0.5848]]}}, "values": {"formation_energy_eV_per_atom": -1.524, "energy_above_hull_meV_per_atom": 1, "band_gap_eV": 1.26, "density_g_per_cm3": 5.46, "volume_Å3_per_atom": 28.24, "magnetic_order_without_4f_moments": "none", "formation_energy_with_spin_orbit_eV_per_atom": -1.512, "band_gap_with_spin_orbit_eV": 0.98, "dimensions_of_bonding": 3, "is_polar": false, "nearest_neighbours_Å": {"Li–Te": 3.02, "Tm–Te": 3.04, "Y–Te": 3.07}, "neighbours": {"Li1": "6 Te at 3.05 Å [LiTe₆ octahedron]", "Li2": "6 Te at 3.02 Å [LiTe₆ octahedron]", "Tm": "6 Te at 3.04 Å [TmTe₆ octahedron]", "Y": "6 Te at 3.07 Å [YTe₆ octahedron]", "Te1": "3 Li at 3.02 Å and 3 Y at 3.07 Å", "Te2": "3 Li (2 at 3.02 and 1 at 3.05 Å), 1 Tm at 3.04 Å and 2 Y at 3.07 Å"}, "lowest_mixture_of_other_formulas": [{"formula": "LiYTe2", "space_group": "R-3m", "share_of_atoms": 0.75, "formation_energy_eV_per_atom": -1.532, "structure_is_by_analogy": true}, {"formula": "LiTmTe2", "space_group": "P-3m1", "share_of_atoms": 0.25, "formation_energy_eV_per_atom": -1.508, "structure_is_from": "Alexandria"}], "energy_above_that_mixture_meV_per_atom": 1}, "notes_on_the_results": {"notes": ["Through its 6 Te, Li1 shares edges with 6 Li and 6 Y, and corners with 6 Tm. Through its 6 Te, Li2 shares edges with 6 Li, 2 Tm and 4 Y, and corners with 6 Y. Through its 6 Te, Tm shares edges with 6 Li and 6 Y, and corners with 6 Li. Through its 6 Te, Y shares edges with 6 Li, 2 Tm and 4 Y, and corners with 6 Li.", "No moments survive from a start with parallel spins.", "Whether the band gap is direct is left open, since the calculated cell is nearly 4 copies of a smaller one, whose bands it folds together.", "In VASP's r²SCAN, the gap with spin–orbit coupling is 1.00 eV, against 1.29 eV without it. Its band edges weren't searched for again with spin–orbit coupling, so its gap with that may be too wide."], "on_the_method": {"known_error": "On compounds with a large volume per atom in our tests, it missed measured formation enthalpies by 0.06 eV per atom and volumes by 1.7% on average. Its competing phases and elements may have used any of our builds. Put on one zero, their energies agreed within 0.13 meV per atom in nine of ten, but about one magnetic run in fifty ended in another state."}}, "run_times": {"relaxation_and_ground_state": ["The learned potential PET-OMat, first guess at the structure, which DFT may not use (16 atoms): 9 s on 4 vCPUs (AMD EPYC).", "Our DFT code, r²SCAN+rVV10 single point, 2 runs (16 atoms): 53 s (3×3×3 k-mesh, spin-polarised) and 56 s (108 k-points) on 4 vCPUs (Intel Xeon).", "Our DFT code, r²SCAN+rVV10 relaxation (16 atoms, 3×3×3 k-mesh, 5 steps): 7 s on 16 vCPUs (Intel Xeon).", "Our DFT code, r²SCAN+rVV10 single point with band energies (16 atoms, 3×3×3 k-mesh, bands at 35 k-points): 10 s on 16 vCPUs (Intel Xeon).", "Our DFT code, r²SCAN+rVV10 single point with band energies (16 atoms, 3×3×3 k-mesh, bands at 3 k-points): 30 s on 4 vCPUs (Intel Xeon)."]}}